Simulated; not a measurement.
{"formula": "ScMn2", "space_group": "Cmcm", "property": "relaxed structure and ground state", "method": {"name": "r²SCAN+D4", "program": "dft", "in_general": "The crystal is relaxed with density functional theory in a plane-wave PAW code, using r²SCAN+D4, with spin. That is r²SCAN, a meta-GGA functional, with the D4 correction for dispersion forces. DFT starts from a learned potential's guess (PET-MAD or PET-OMat) where that lies near the starting structure, and from the starting structure too where the guess goes far. A few collinear magnetic orders are tried wherever a moment survives, and the relaxation keeps the starting symmetry unless such an order lowers it. All this is at 0 K, for perfectly ordered crystals, without zero-point energy, spin–orbit coupling or a Hubbard U. D4 adds an attraction between pairs of atoms, whose strength goes by their elements, their numbers of neighbours and their estimated charges, and a term for triples. For many elements the pairs' strength can change abruptly with the number of neighbours, which put steps of up to 40 meV per atom in the energies of their measured crystals as we scaled the cells. Such steps turned up with Be, Na, Mg, K, Ca, Cr, Mn, Fe, Co, Ni, Rb, Sr, Tc, Ru, Pd, In, Sn, Cs, Ba, Eu, Re, Os, Tl and Pb, though seldom with some of them. Smaller ones, of up to about 7 meV per atom, also turned up with some of the other elements, most often Mo and W.", "caveats": ["In our tests, without D4, r²SCAN made most magnetic metals' net moments too large, a few by over half. A weak moment can be several times too large, and even a large one may not be real."]}, "notes": ["In our tests, without D4, r²SCAN made most magnetic metals' net moments too large, a few by over half. A weak moment can be several times too large, and even a large one may not be real.", "The dispersion term of r²SCAN+D4 can change abruptly with an atom's number of neighbours. As we scaled measured crystals' cells, this put steps of up to 36 meV per atom in the energies of some with Mn. We didn't check this crystal or its elements' references for such a step. One could make its cell and energy wrong."], "caution": "Some of these results are doubtful; see the notes after them.", "structure": {"cell": {"a": 5.25, "b": 8.925, "c": 8.459}, "sites": [["Sc", "8f", 0, 0.3296, 0.0633], ["Mn", "4a", 0, 0, 0], ["Mn", "4c", 0, 0.812, 0.25], ["Mn", "8g", 0.2489, 0.5685, 0.25]], "relaxed_in": "r²SCAN+D4", "starting_structure": "a calculated one from the Materials Project", "before_relaxation": {"space_group": "P6_3/mmc", "cell": {"a": 5.342, "c": 8.235}, "sites": [["Sc", "4f", "1/3", "2/3", 0.0659], ["Mn", "2a", 0, 0, 0], ["Mn", "6h", 0.829, 0.658, 0.25]]}}, "values": {"volume_Å3_per_atom": 16.51, "density_g_per_cm3": 5.19, "formation_energy_eV_per_atom": -0.136, "band_gap_eV": 0.0, "magnetic_order": "ferrimagnetic", "net_spin_moment_μB_per_formula_unit": 0.07, "largest_atomic_spin_moment_μB": 3.32}, "notes_on_the_results": {"notes": ["Relaxed ScMn₂: space group Cmcm, 12 atoms in the primitive cell, 16.51 Å³ per atom, 5.19 g/cm³", "The crystal began in space group P6_3/mmc with 12 atoms in the primitive cell, and lost some of that symmetry.", "Neighbours: Sc has 12 Mn at 2.94 to 3.11 Å and 4 Sc (1 at 3.16, 2 at 3.17 and 1 at 3.22 Å). Mn1 has 6 Mn (4 at 2.57 and 2 at 2.70 Å) and 6 Sc (2 at 2.99 and 4 at 3.08 Å) [icosahedron]. Mn2 has 6 Mn (2 at 2.54, 2 at 2.64 and 2 at 2.70 Å) and 6 Sc (2 at 2.94 and 4 at 3.07 Å) [icosahedron]. Mn3 has 6 Mn at 2.54 to 2.64 Å and 6 Sc (2 at 2.96, 2 at 3.09 and 2 at 3.11 Å) [icosahedron].", "DFT ends in this structure both from the starting structure and from a learned potential's guess.", "Formation energy: −0.136 eV per atom, from hcp Sc (space group P6_3/mmc, ferromagnetic in r²SCAN+D4, unlike the real metal; the moments lower it by about 40 meV per atom) and antiferromagnetic δ-Mn (space group Im-3m, not its usual form).", "Magnetism: ferrimagnetic, with a net moment of 0.07 μB per formula unit (μ₀M = 0.015 T). Its opposed Mn moments are equal, as in an antiferromagnet, and it counts as ferrimagnetic only because no symmetry relates their sites. Spins are opposed in all of the Mn2–Mn3 pairs at 2.54 Å and in all of the Mn1–Mn3 pairs at 2.57 Å. The moments within atomic spheres, whose radii are about 0.4 of each atom's shortest bond and so grow with it, are Sc 0.04, Mn1 −3.29, Mn2 −3.32, Mn3 3.29 μB.", "This is the lowest state found from 25 collinear starts. On the structure relaxed from parallel spins, rougher runs with fewer k-points give the states these energies in meV per Mn, by the share of Mn–Mn pairs that are opposed: 8/9 at 2.58 Å, none at 2.73 Å and none at 4.38 Å, −35; this order (2/3 at 2.58 Å, 2/3 at 2.73 Å and 2/3 at 4.38 Å), −26; 2/3 at 2.58 Å, 2/3 at 2.73 Å and 1/3 at 4.38 Å, −12.0; 2/3 at 2.58 Å, 1/3 at 2.73 Å and 1/3 at 4.38 Å, −2.9; 2/3 at 2.58 Å, none at 2.73 Å and none at 4.38 Å, 0. With each relaxed and with the full k-points, this state lies 81 meV per Mn below the state that parallel spins led to. The order that is lowest in the list was relaxed too, and ended clearly higher. Some spins of a parallel start turned over by themselves, so there is no relaxed parallel state to compare with. The list leaves out further states, from +17.3 up.", "By our own fit to the orders' energies, the Mn–Mn pairs at 2.58 Å favour opposed spins, yet this order has 1/3 of them parallel. So a non-collinear order, which this search leaves out, is likely to be lower.", "This order ends lower than in the list, after a relaxation that strains the crystal by up to 3.6% and shifts atoms by up to 0.16 Å.", "Band gap (r²SCAN+D4): none, so it is a metal. The density of states at the Fermi level, averaged over about 0.1 eV, is 0.76 per eV per atom. Its spin polarisation is 25%, in favour of the majority spin."]}, "run_times": {"this_calculation": ["r²SCAN+D4 single point, 6 runs (12 atoms, spin-polarised): from 15 s to 2.1 min (both of those: 75 k-points) on 4 vCPUs, summing to 4.2 min.", "r²SCAN+D4 relaxation, 18 runs (spin-polarised): from 7 s (12 atoms, 100 k-points, 5 steps) to 65 s (12 atoms, 245 k-points, 6 steps) on 16 vCPUs (AMD EPYC), summing to 7.8 min.", "r²SCAN+D4 single point, 15 runs (12 atoms, spin-polarised, light settings): from 11 s (245 k-points) to 30 s (196 k-points) on 4 vCPUs (AMD EPYC), summing to 4.5 min.", "r²SCAN+D4 single point, 51 runs (spin-polarised): from 6 s to 47 s (both of those: 12 atoms, 245 k-points, light settings) on 16 vCPUs (AMD EPYC), summing to 14 min.", "r²SCAN+D4 single point with band energies (12 atoms, 500 k-points, bands at 193 k-points, spin-polarised): 49 s on 16 vCPUs (AMD EPYC).", "Together these used 6.5 vCPU-hours."]}}